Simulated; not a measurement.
{"reaction": "ReO3I → ReO3 + I", "what": "Loss of I from iodotrioxorhenium as a radical, in the gas", "about": "Each species is calculated as one uncharged molecule in vacuum, in its lowest form found, whatever its form in a real solid, liquid or vapour. Molecules are chosen to fill series, and some have never been made.", "series": ["Loss of X from ReO3X as a radical, in the gas"], "method": {"program": "The DFT code, in Gaussian basis sets, with all electrons and scalar relativity (X2C).", "structures": "Shapes, conformers and spins were searched with the learned potential OrbMol-v2. The lowest few of each spin were then relaxed in PBE0-D3(BJ), which also gave the harmonic vibrations. That used x2c-TZVPPall on C and H, and the energies' basis on other atoms.", "energies": "Single points on those structures, each with a search for lower electronic states, in x2c-TZVPPall (quadruple zeta from K on) with added diffuse functions, and with no counterpoise correction. Open shells are unrestricted, and so is a singlet where that lowers it. Each species has the spin that is lowest in ωB97M-V, which is the main method. ωB97M(2) is a double hybrid. Its second-order term can fail badly for a partly filled d shell, above all in the first row.", "CCSD(T)": "On restricted Hartree–Fock orbitals, in x2c-TZVPPall, plus MP2's change on going to x2c-QZVPPall with added diffuse functions. Hf to Hg instead have cc-pwCVTZ-PP and cc-pwCVQZ-PP, with core potentials. The valence is correlated, with any shells just under it, and the rest is frozen. It isn't extrapolated to a complete basis.", "thermal_terms": "An ideal gas at 1 bar, of rigid rotors with PBE0-D3(BJ)'s unscaled harmonic vibrations. The entropy of modes under about 100 cm⁻¹ is damped by Grimme's formula. Only one conformer counts, so entropies and free energies of floppy molecules are rough. All the methods share these terms, and the spin–orbit shift.", "charges_and_bond_orders": "Intrinsic charges and spin populations come from the DFT code's own form of intrinsic atomic orbitals, and bond orders are Wiberg–Mayer indices in similar orbitals.", "spin_orbit_coupling": "Its shift is that of self-consistent two-component PBE0, in a triple-zeta basis with spin–orbit core potentials on heavy atoms. A light degenerate radical has its first-order lowering instead, and a free F, Cl or Br atom has its hydride's shift plus that lowering (an atom's from the DFT code's built-in PBE atom)."}, "check_against_measurements": "On 30 measured transition metals' bond enthalpies (nearly all to F, Cl or methyl, and none of them to Zr or Hf), ωB97M-V is off by a mean of 18 kJ/mol (4.8%), and passes the marks that were set beforehand. Its changes between like molecules are 23% off, and 47 of the 49 clear ones have the right sign. The other methods' mean errors are PBE0-D3(BJ) 3.7%, r²SCAN-D4 6.2%, ωB97M(2) 5.3%, CCSD(T) 3.8% on 25. CCSD(T)'s leaves out 1 case with a free Cu atom or opposed spins, withheld by a rule made after this check showed that such values can be far off.", "check_of_the_search": "Of 139 random reactions that were searched again, with 2.5 times the effort and other random starts, 0 of 263 species and 2 of 32 saddles came out over 4 kJ/mol lower. The largest fall in a barrier was 41 kJ/mol (13%). The reaction enthalpies moved by a mean of 0.1 kJ/mol (0.04%). That leaves out 1 whose repeat hadn't ended.", "products_less_reactants": {"enthalpy_at_298_K_kJ_per_mol": {"ωB97M-V": 256.0, "PBE0-D3(BJ)": 282.5, "r²SCAN-D4": 292.7, "ωB97M(2)": 290.5, "CCSD(T)": 280.3}, "agreement": "The 5 values agree on its sign. They span 37 kJ/mol, or 14% of ωB97M-V's.", "its_parts_kJ_per_mol": {"ωB97M-V electronic energy": 289.3, "spin–orbit shift": -31.1, "PBE0-D3(BJ) zero-point energy": -4.3, "heating to 298 K": 2.1}, "PBE0-D3(BJ)_entropy_at_298_K_J_per_mol_K": 138, "ωB97M-V_Gibbs_energy_at_1_bar_kJ_per_mol": {"298 K": 215, "500 K": 187, "700 K": 159}, "D3(BJ)_dispersion's_part_of_PBE0's_value_kJ_per_mol": 8.3}, "the_broken_bond_in_PBE0-D3(BJ)": {"ligand": "I", "distances_Å": {"Re–I": 2.575}, "bond_order": 0.89, "relaxed_force_constant_N_per_m": 221, "ligand's_intrinsic_charge_e": -0.18, "ligand's_Bader_charge_e": -0.22, "electronic_energy_to_part_the_unrelaxed_fragments_kJ_per_mol": 326, "their_relaxation_afterwards_kJ_per_mol": {"the rest": -11, "the ligand": 0}}, "ceilings_on_the_rate": {"method": "A rough ceiling, as no path was searched: the equilibrium constant, times the rate at which the two products would rejoin if every collision of hard spheres 5 Å across did so, and at most kT/h. A barrier to rejoining, a change of spin or the need to line up makes the real rate lower, perhaps by powers of ten. It's the forward rate alone, in the high-pressure limit, so a small molecule at a reactor's pressure can be far slower, and a surface far faster. The rates aren't checked against measurements, and an error of 10 kJ/mol changes one 8-fold at 300 °C. The methods share their entropies, whose error can be tenfold too, and isn't in the spread.", "200 °C": {"log10_of_the_rate_per_s": {"ωB97M-V": -11.4, "PBE0-D3(BJ)": -14.4, "r²SCAN-D4": -15.5, "ωB97M(2)": -15.2, "CCSD(T)": -14.1}, "spread_across_methods_in_powers_of_ten": 4.0, "in_ωB97M-V": {"set_by": "the products' parting", "ΔH_kJ_per_mol": 256, "log10_of_the_prefactor_of_exp(−ΔH/RT)_per_s": 16.8}}, "300 °C": {"log10_of_the_rate_per_s": {"ωB97M-V": -6.5, "PBE0-D3(BJ)": -9.0, "r²SCAN-D4": -9.9, "ωB97M(2)": -9.7, "CCSD(T)": -8.8}, "spread_across_methods_in_powers_of_ten": 3.3, "in_ωB97M-V": {"set_by": "the products' parting", "ΔH_kJ_per_mol": 255, "log10_of_the_prefactor_of_exp(−ΔH/RT)_per_s": 16.7}}, "400 °C": {"log10_of_the_rate_per_s": {"ωB97M-V": -3.1, "PBE0-D3(BJ)": -5.2, "r²SCAN-D4": -6.0, "ωB97M(2)": -5.8, "CCSD(T)": -5.0}, "spread_across_methods_in_powers_of_ten": 2.8, "in_ωB97M-V": {"set_by": "the products' parting", "ΔH_kJ_per_mol": 255, "log10_of_the_prefactor_of_exp(−ΔH/RT)_per_s": 16.7}}}, "species": [{"species": "ReO3I", "name": "iodotrioxorhenium", "formula": "IO3Re", "spin": "singlet", "starts_relaxed": {"by the learned potential": 16, "by DFT, until clearly higher": 3}, "in_PBE0-D3(BJ)": {"bonds_to_the_centre": [{"ligand": "O", "count": 3, "distances_Å": {"Re–O": 1.687}, "bond_order": 1.61, "relaxed_force_constant_N_per_m": 927, "ligand's_intrinsic_charge_e": -0.55}, {"ligand": "I", "count": 1, "distances_Å": {"Re–I": 2.575}, "bond_order": 0.89, "relaxed_force_constant_N_per_m": 221, "ligand's_intrinsic_charge_e": -0.18}], "angles_degrees": {"I–Re–O": [109], "O–Re–O": [110]}, "centre's_charge_e": {"intrinsic": 1.84, "Bader": 2.6}, "dipole_moment_D": 2.61, "highest_filled_level_eV": -8.94, "orbital_gap_eV": 5.6, "zero_point_energy_kJ_per_mol": 28.0, "entropy_at_298_K_J_per_mol_K": 342, "strongest_harmonic_infrared_bands_[cm⁻¹,km/mol]": [[206, 2], [323, 22], [353, 2], [1026, 293], [1075, 63]], "atoms_Å": "Re 0.000 0.000 0.000; O 1.234 -0.899 -0.716; O 0.456 1.620 0.109; O -0.342 -0.607 1.536; I -2.116 -0.177 -1.457"}}, {"species": "ReO3", "name": "rhenium trioxide", "formula": "O3Re", "spin": "doublet", "⟨S²⟩_in_ωB97M-V": 0.754, "starts_relaxed": {"by the learned potential": 16, "by DFT, until clearly higher": 5}, "in_PBE0-D3(BJ)": {"bonds_to_the_centre": [{"ligand": "O", "count": 3, "distances_Å": {"Re–O": 1.691}, "bond_order": 1.67, "relaxed_force_constant_N_per_m": 907, "ligand's_intrinsic_charge_e": -0.6}], "angles_degrees": {"O–Re–O": [115]}, "centre's_charge_e": {"intrinsic": 1.79, "Bader": 2.48}, "centre's_intrinsic_spin_population": 0.97, "dipole_moment_D": 1.92, "highest_filled_level_eV": -8.9, "orbital_gap_eV": 3.92, "zero_point_energy_kJ_per_mol": 23.7, "entropy_at_298_K_J_per_mol_K": 299, "strongest_harmonic_infrared_bands_[cm⁻¹,km/mol]": [[189, 18], [332, 2], [1021, 354], [1072, 7]], "atoms_Å": "Re 0.000 0.000 0.000; O 0.429 0.712 -1.473; O 1.288 -0.631 0.896; O -1.385 -0.969 -0.046"}}, {"species": "I", "name": "iodine atom", "formula": "I", "smiles": "[I]", "spin": "doublet", "⟨S²⟩_in_ωB97M-V": 0.753}], "run_times": ["search over shapes, conformers and spins, with the learned potential OrbMol-v2, 2 runs (4 to 5 atoms): 19 s each on 4 vCPUs (AMD EPYC).", "PBE0-D3(BJ) relaxations and vibrations, in the DFT code, 3 runs (1 to 5 atoms): 6 to 567 s each on 4 vCPUs (AMD EPYC).", "single points in four functionals, with PBE0's charges and bond orders, in the DFT code, 3 runs (1 to 5 atoms): 7 to 165 s each on 4 vCPUs (AMD EPYC).", "PBE0 single points without and with spin–orbit coupling, in the DFT code, 3 runs (1 to 5 atoms): 4 to 12 s each on 4 vCPUs (AMD EPYC).", "CCSD(T) in a triple-zeta basis, and MP2 in a quadruple-zeta one, in the DFT code (5 atoms): 54 s on 16 vCPUs (AMD EPYC).", "CCSD(T) in a triple-zeta basis, and MP2 in a quadruple-zeta one, in the DFT code (4 atoms): 109 s on 8 vCPUs (AMD EPYC).", "CCSD(T) in a triple-zeta basis, and MP2 in a quadruple-zeta one, in the DFT code (1 atoms): 5 s on 4 vCPUs (AMD EPYC).", "PBE0-D3(BJ) single points of the two unrelaxed fragments, in the DFT code (4 atoms): 9 s on 4 vCPUs (AMD EPYC)."]}